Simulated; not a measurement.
{"formula": "Ca2ThSi8O20", "space_group": "I422", "property": "orbital make-up of the electronic states", "method": {"name": "r²SCAN, with Löwdin's projections of the states", "program": "our DFT code", "known_error": "In our tests on 61 crystals, our DFT code and VASP agreed within 0.05 eV on a centre and 1 point on a share nine times in ten, but another choice of orbitals often changes a share by 10 to 60% of itself, and typically moves a centre by 0.1 eV, or by 0.3 for an early metal's d and 0.7 for a metal's p."}, "notes": ["Our DFT code projects the states on free atoms' orbitals, made orthogonal by Löwdin's method, and our own script averages over energy, so counts and shares are approximate.", "A shell's centre is the mean energy of the middle 80% of its filled states, over all its element's atoms, and its marks are the means around their 10% and 90% points. Its count includes its share of the bonds, so a formally empty shell has one too.", "What a shell has below the lowest energy that is counted, as in the 2s bands of N, O and F, is left out, so its count can be short.", "Energies are from the valence-band top, and states are counted down to −12 eV. A shell may have gaps between its marks, so its centre is a mean and needn't be a level. Weight in a distant band can pull a mark far out, and the centre too.", "The shares of the highest filled and the lowest empty state are means over any states that are degenerate with them. Those within 0.3 eV can differ, since a flatter band nearby can outweigh that state.", "In reality the 5f states of Th are much changed by spin–orbit coupling and by correlation, which are left out, so their figures are only a rough guide.", "The empty d shell of Ca is projected on for the shares, and not for the counts.", "The d shells of Ca and Th are wide enough to take in part of the neighbours' states, so their weight in the filled states can be too high.", "The f shell of Th is empty in the free atom, so its count is mixed in from other states, and its weight in the filled states depends much on the projection.", "These states are calculated without spin–orbit coupling, which would split Th 5f and Th 6d.", "The remaining notes are on the crystal's structure and ground state.", "The gap in r²SCAN is typically 20 to 30% too narrow, by our tests."], "caution": "Some of these results are doubtful; see the notes after them.", "values": {"filled_shells": {"Th 6d": {"electrons_per_atom": 1.3, "centre_eV": -2.94, "lower_mark_eV": -4.5, "upper_mark_eV": -1.2}, "Th 5f": {"electrons_per_atom": 0.6, "centre_eV": -1.7, "lower_mark_eV": -3.7, "upper_mark_eV": -0.5}, "Si 3p": {"electrons_per_atom": 0.9, "centre_eV": -4.63, "lower_mark_eV": -7.3, "upper_mark_eV": -1.7}, "O 2p": {"electrons_per_atom": 5.2, "centre_eV": -2.59, "lower_mark_eV": -6.7, "upper_mark_eV": -0.5}}, "shares_within_0.3_eV_of_the_valence_band_top_percent": {"O 2p": 95, "Si 3p": 2, "Ca 3d": 1, "the rest": 2}, "shares_within_0.3_eV_of_the_conduction_band_bottom_percent": {"Si 3p": 7, "Ca 3d": 5, "Th 6d": 5, "O 2p": 2, "the rest": 81}, "shares_of_the_highest_filled_state_percent": {"O 2p": 96, "Si 3p": 1, "Th 5f": 1, "the rest": 2}, "shares_of_the_lowest_empty_state_percent": {"Si 3p": 5, "Ca 3d": 5, "Th 6d": 4, "O 2p": 1, "the rest": 85}}, "structure": {"cell": {"a": 7.478, "c": 15.041}, "sites": [["Ca", "4c", 0, 0.5, 0], ["Th", "2a", 0, 0, 0], ["Si", "16k", 0.1674, 0.2479, 0.6474], ["O", "8j", 0.2037, 0.7037, 0.25], ["O", "16k", 0.0485, 0.2463, 0.3733], ["O", "16k", 0.106, 0.2569, 0.9193]], "relaxed_in": "r²SCAN", "starting_structure": "a measured one from the Crystallography Open Database"}, "ground_state": {"method": "r²SCAN", "program": "our DFT code", "energy_above_hull_meV_per_atom": 0, "magnetic_order": "none"}, "notes_on_the_results": {"notes": ["The rest of the states lies in shells that aren't named, such as most elements' outer s, or in no orbital, as between the atoms. At the conduction-band bottom it is so large that the named shells are a poor description. Most metals' empty p shells aren't projected on, so their neighbours' counts and shares take in part of that weight."]}, "run_times": {"this_property": ["Our DFT code, r²SCAN single point with density of states, 2 runs (31 atoms, 4×4×4 k-mesh, 9×9×9 k-mesh for the density of states): 52 to 85 s each on 16 vCPUs (AMD EPYC).", "Of these, the runs added for the analysis of the shells (methods run: r²SCAN) used 14 vCPU-minutes.", "Of these, the runs added for the analysis of the band edges (methods run: r²SCAN) used 23 vCPU-minutes.", "A calculation may also rest on runs that weren't added for it."]}}